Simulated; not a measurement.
{"formula": "ScRuSbO6", "space_group": "P4_2nm", "property": "infrared spectrum", "method": {"name": "r²SCAN, from the harmonic vibrations at Γ and the Born charges, with those charges from Berry phases, and with the electronic permittivity in HSE06", "program": "dft", "known_error": "In our tests of r²SCAN on 200 measured infrared and Raman lines of 41 crystals, half of the frequencies were within 1.6% and nine in ten within 7%, soft ones worst, but no intensity was compared with a measurement; none of those tests was on a magnet."}, "notes": ["In our tests HSE06's electronic permittivity was 5% below the measured one in MnO, and 7 to 25% below PBEsol+U's in four oxides.", "By symmetry, the optical modes are 3B1 + 9B2, seen in Raman spectra alone; 8A1 + 14E, seen in both Raman and infrared spectra; and 3A2, seen in neither.", "Only a few kinds of bond are examined in naming a mode's motion, so it may also stretch others.", "The lines are at their harmonic, transverse frequencies. Stability away from Γ wasn't calculated. Intensities are areas, averaged over directions and for a mole of the formula as it's written. A relative one has the largest as 100, and is null where symmetry forbids the line. Brackets give the direction of the field that is absorbed. Only the main shares of the kinetic energy are given.", "The values leave out spin–orbit coupling.", "The remaining notes are on the crystal's structure and ground state.", "The magnetic orders were compared without spin–orbit coupling, which is strong on Ru, and can change which is lowest.", "r²SCAN can choose the wrong magnetic order, or give one to a crystal that really has none."], "caution": "The crystal's structure or ground state is in some doubt; see the notes after the results.", "structure": {"cell": {"a": 4.679, "c": 9.415}, "sites": [["Sc", "2a", 0, 0, 0], ["Ru", "2a", 0, 0, 0.3304], ["Sb", "2a", 0, 0, 0.664], ["O", "4c", 0.1866, 0.1866, 0.4956], ["O", "4c", 0.2004, 0.2004, 0.1661], ["O", "4c", 0.2017, 0.2017, 0.8235]], "relaxed_in": "r²SCAN", "starting_structure": "a calculated one from the Alexandria database"}, "values": {"infrared_active_lines": 22, "strongest_line_cm-1": 445, "its_intensity_km_per_mol": 2987, "total_intensity_km_per_mol": 10690, "highest_polar_longitudinal_frequency_cm-1": 792, "lines": [{"frequency_cm-1": 117, "symmetry": "E (⊥ c)", "relative_intensity": 0, "raman_active": true, "kinetic_energy": "Sb 63%, Sc 17%"}, {"frequency_cm-1": 121, "symmetry": "B1", "relative_intensity": null, "raman_active": true, "kinetic_energy": "O 100%"}, {"frequency_cm-1": 158, "symmetry": "E (⊥ c)", "relative_intensity": 2, "raman_active": true, "kinetic_energy": "Ru 51%, Sc 37%"}, {"frequency_cm-1": 169, "symmetry": "B2", "relative_intensity": null, "raman_active": true, "kinetic_energy": "Sb 48%, Ru 27%, Sc 16%"}, {"frequency_cm-1": 202, "symmetry": "A2", "relative_intensity": null, "raman_active": false, "kinetic_energy": "O 100%"}, {"frequency_cm-1": 232, "symmetry": "E (⊥ c)", "relative_intensity": 41, "raman_active": true, "kinetic_energy": "O 59%, Sc 30%"}, {"frequency_cm-1": 244, "symmetry": "E (⊥ c)", "relative_intensity": 8, "raman_active": true, "kinetic_energy": "O 54%, Sb 33%"}, {"frequency_cm-1": 245, "symmetry": "A2", "relative_intensity": null, "raman_active": false, "kinetic_energy": "O 100%"}, {"frequency_cm-1": 261, "symmetry": "B2", "relative_intensity": null, "raman_active": true, "kinetic_energy": "Ru 51%, Sb 30%, O 19%"}, {"frequency_cm-1": 281, "symmetry": "E (⊥ c)", "relative_intensity": 11, "raman_active": true, "kinetic_energy": "O 42%, Ru 32%, Sb 21%"}, {"frequency_cm-1": 296, "symmetry": "E (⊥ c)", "relative_intensity": 0, "raman_active": true, "kinetic_energy": "Sc 47%, O 34%, Ru 18%"}, {"frequency_cm-1": 299, "symmetry": "B2", "relative_intensity": null, "raman_active": true, "kinetic_energy": "Sc 65%, O 22%"}, {"frequency_cm-1": 303, "symmetry": "E (⊥ c)", "relative_intensity": 16, "raman_active": true, "kinetic_energy": "O 82%"}, {"frequency_cm-1": 313, "symmetry": "A1 (∥ c)", "relative_intensity": 0, "raman_active": true, "kinetic_energy": "Sb 59%, Ru 29%"}, {"frequency_cm-1": 320, "symmetry": "A1 (∥ c)", "relative_intensity": 11, "raman_active": true, "kinetic_energy": "Sc 74%, Ru 23%"}, {"frequency_cm-1": 322, "symmetry": "B1", "relative_intensity": null, "raman_active": true, "kinetic_energy": "O 100%"}, {"frequency_cm-1": 337, "symmetry": "E (⊥ c)", "relative_intensity": 14, "raman_active": true, "kinetic_energy": "Sc 36%, Ru 27%, Sb 25%"}, {"frequency_cm-1": 363, "symmetry": "B1", "relative_intensity": null, "raman_active": true, "kinetic_energy": "O 100%"}, {"frequency_cm-1": 386, "symmetry": "A2", "relative_intensity": null, "raman_active": false, "kinetic_energy": "O 100%"}, {"frequency_cm-1": 442, "symmetry": "E (⊥ c)", "relative_intensity": 29, "raman_active": true, "kinetic_energy": "O 94%", "motion": "stretches Ru–O"}, {"frequency_cm-1": 445, "symmetry": "A1 (∥ c)", "relative_intensity": 100, "raman_active": true, "kinetic_energy": "O 72%, Ru 21%", "motion": "stretches Ru–O"}, {"frequency_cm-1": 483, "symmetry": "E (⊥ c)", "relative_intensity": 23, "raman_active": true, "kinetic_energy": "O 97%", "motion": "stretches Ru–O"}, {"frequency_cm-1": 495, "symmetry": "E (⊥ c)", "relative_intensity": 21, "raman_active": true, "kinetic_energy": "O 99%", "motion": "stretches Sb–O"}, {"frequency_cm-1": 504, "symmetry": "B2", "relative_intensity": null, "raman_active": true, "kinetic_energy": "O 94%"}, {"frequency_cm-1": 516, "symmetry": "A1 (∥ c)", "relative_intensity": 1, "raman_active": true, "kinetic_energy": "O 99%"}, {"frequency_cm-1": 521, "symmetry": "E (⊥ c)", "relative_intensity": 6, "raman_active": true, "kinetic_energy": "O 94%", "motion": "stretches Sb–O"}, {"frequency_cm-1": 571, "symmetry": "A1 (∥ c)", "relative_intensity": 0, "raman_active": true, "kinetic_energy": "O 99%", "motion": "stretches Ru–O and Sb–O"}, {"frequency_cm-1": 579, "symmetry": "B2", "relative_intensity": null, "raman_active": true, "kinetic_energy": "O 93%", "motion": "stretches Sb–O and Ru–O"}, {"frequency_cm-1": 608, "symmetry": "E (⊥ c)", "relative_intensity": 17, "raman_active": true, "kinetic_energy": "O 92%", "motion": "stretches Ru–O"}, {"frequency_cm-1": 610, "symmetry": "B2", "relative_intensity": null, "raman_active": true, "kinetic_energy": "O 86%", "motion": "stretches Ru–O"}, {"frequency_cm-1": 617, "symmetry": "A1 (∥ c)", "relative_intensity": 0, "raman_active": true, "kinetic_energy": "O 99%", "motion": "stretches Sb–O and Ru–O"}, {"frequency_cm-1": 639, "symmetry": "E (⊥ c)", "relative_intensity": 52, "raman_active": true, "kinetic_energy": "O 92%", "motion": "stretches Sb–O"}, {"frequency_cm-1": 649, "symmetry": "B2", "relative_intensity": null, "raman_active": true, "kinetic_energy": "O 82%"}, {"frequency_cm-1": 703, "symmetry": "A1 (∥ c)", "relative_intensity": 1, "raman_active": true, "kinetic_energy": "O 99%", "motion": "stretches Sb–O and Ru–O"}, {"frequency_cm-1": 706, "symmetry": "B2", "relative_intensity": null, "raman_active": true, "kinetic_energy": "O 96%", "motion": "stretches Sb–O"}, {"frequency_cm-1": 747, "symmetry": "A1 (∥ c)", "relative_intensity": 0, "raman_active": true, "kinetic_energy": "O 99%"}, {"frequency_cm-1": 769, "symmetry": "B2", "relative_intensity": null, "raman_active": true, "kinetic_energy": "O 100%"}]}, "ground_state": {"method": "r²SCAN", "program": "dft", "energy_above_hull_meV_per_atom": 39, "magnetic_order": "antiferromagnetic"}, "notes_on_the_results": {"notes": ["The Born charges, as means over directions and each element's atoms, are 4.48 for Sc, 4.58 for Ru, 5.51 for Sb and −2.43 for O. A line's dipole needn't follow from the mean Born charges, since their principal values run from 2.98 to 6.24 for Ru and from −4.71 to −1.21 for O.", "The remaining notes are on the crystal's structure and ground state.", "Without a U, the gap in r²SCAN of a compound with moments on an open d shell can be several times too narrow."]}, "run_times": {"this_property": ["r²SCAN finite-difference Γ-point phonons with their ground state (36 atoms, 75 k-points, spin-polarised): 41 min on 16 vCPUs (Intel Xeon).", "r²SCAN single point with Berry-phase polarisation, 22 runs (36 atoms, 6×6×6 k-mesh, spin-polarised): 83 s to 7.0 min each on 16 vCPUs (Intel Xeon), summing to 82 min.", "HSE06 single point (36 atoms, 32 k-points, spin-polarised): 2.8 min on 16 vCPUs (Intel Xeon).", "HSE06 DFPT permittivity and Born charges with their ground state (36 atoms, 32 k-points, further k-points of its own for the field's response, spin-polarised): 23 min on 32 vCPUs (Intel Xeon).", "Together these used 46 vCPU-hours."]}}